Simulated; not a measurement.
{"formula": "AgC4NH3I", "space_group": "P-1", "property": "orbital make-up of the electronic states", "method": {"name": "r²SCAN+rVV10, with Löwdin's projections of the states", "program": "our DFT code", "known_error": "In our tests on 61 crystals, our DFT code and VASP agreed within 0.05 eV on a centre and 1 point on a share nine times in ten, but another choice of orbitals often changes a share by 10 to 60% of itself, and typically moves a centre by 0.1 eV, or by 0.3 for an early metal's d and 0.7 for a metal's p."}, "notes": ["Our DFT code projects the states on free atoms' orbitals, made orthogonal by Löwdin's method, and our own script averages over energy, so counts and shares are approximate.", "A shell's centre is the mean energy of the middle 80% of its filled states, over all its element's atoms, and its marks are the means around their 10% and 90% points. Its count includes its share of the bonds, so a formally empty shell has one too.", "What a shell has below the lowest energy that is counted, as in the 2s bands of N, O and F, is left out, so its count can be short.", "Energies are from the valence-band top, and states are counted down to −12 eV. A shell may have gaps between its marks, so its centre is a mean and needn't be a level. Weight in a distant band can pull a mark far out, and the centre too.", "The shares of the highest filled and the lowest empty state are means over any states that are degenerate with them. Those within 0.3 eV can differ, since a flatter band nearby can outweigh that state.", "The rest of the states lies in shells that aren't named, such as most elements' outer s, or in no orbital, as between the atoms. Most metals' empty p shells aren't projected on, so their neighbours' counts and shares take in part of that weight.", "These states are calculated without spin–orbit coupling, which would split I 5p.", "The remaining notes are on the crystal's structure and ground state.", "r²SCAN+rVV10 puts Cu's and Ag's filled d levels too high, so such a compound's gap is typically 0.6 to 1.1 eV too narrow, and can close.", "With spin–orbit coupling a gap in r²SCAN+rVV10 is usually too narrow, so it needn't be nearer the real one than the gap without."], "structure": {"cell": {"a": 4.575, "b": 7.51, "c": 9.353, "alpha": 65.8, "beta": 75.42, "gamma": 78.36}, "sites": [["Ag", "2i", 0.2134, 0.333, 0.0481], ["C", "2i", 0.0077, 0.9244, 0.5763], ["C", "2i", 0.2577, 0.7776, 0.5905], ["C", "2i", 0.4413, 0.9403, 0.3106], ["C", "2i", 0.4732, 0.7851, 0.4571], ["N", "2i", 0.2117, 0.0808, 0.2935], ["H", "2i", 0.2758, 0.6625, 0.7065], ["H", "2i", 0.3308, 0.3245, 0.5376], ["H", "2i", 0.3869, 0.0498, 0.7956], ["I", "2i", 0.185, 0.6751, 0.134]], "relaxed_in": "r²SCAN+rVV10", "starting_structure": "a calculated one from the Open Quantum Materials Database"}, "values": {"filled_shells": {"Ag 4d": {"electrons_per_atom": 9.9, "centre_eV": -2.68, "lower_mark_eV": -3.8, "upper_mark_eV": -0.9}, "C 2p": {"electrons_per_atom": 2.6, "centre_eV": -5.71, "lower_mark_eV": -9.5, "upper_mark_eV": -2.2}, "N 2p": {"electrons_per_atom": 3.3, "centre_eV": -4.75, "lower_mark_eV": -8.6, "upper_mark_eV": -1.4}, "H 1s": {"electrons_per_atom": 0.6, "centre_eV": -6.51, "lower_mark_eV": -9.5, "upper_mark_eV": -4.1}, "I 5p": {"electrons_per_atom": 5.5, "centre_eV": -1.78, "lower_mark_eV": -3.7, "upper_mark_eV": -0.4}}, "shares_within_0.3_eV_of_the_valence_band_top_percent": {"I 5p": 66, "Ag 4d": 28, "N 2p": 3, "C 2p": 1, "the rest": 2}, "shares_within_0.3_eV_of_the_conduction_band_bottom_percent": {"C 2p": 70, "N 2p": 25, "I 5p": 1, "the rest": 4}, "shares_of_the_highest_filled_state_percent": {"I 5p": 68, "Ag 4d": 26, "N 2p": 2, "C 2p": 1, "the rest": 2}, "shares_of_the_lowest_empty_state_percent": {"C 2p": 65, "N 2p": 29, "Ag 4d": 1, "the rest": 5}}, "ground_state": {"method": "r²SCAN+rVV10", "program": "our DFT code", "energy_above_hull_meV_per_atom": 202, "magnetic_order": "none"}, "run_times": {"this_property": ["Our DFT code, r²SCAN+rVV10 single point with density of states (20 atoms, 72 k-points, 819-point k-mesh for the density of states): 49 s on 16 vCPUs (AMD EPYC)."]}}